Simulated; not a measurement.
{"formula": "Cs5UO6", "space_group": "C2/m", "property": "magnetic ground state among collinear orders", "method": {"name": "r²SCAN", "program": "dft", "known_error": "On oxides and halides that come out as metals without a U in our tests, it told rightly whether a magnet has a net moment or is an antiferromagnet in 25 of 44, and gave moments to 32 of 38 that have no magnetic order. Its competing phases and elements may have used any of our builds. Put on one zero, their energies agreed within 0.13 meV per atom in nine of ten, but about one magnetic run in fifty ended in another state."}, "notes": ["The moments are spins alone, and a site's is that within a sphere whose radius is about 0.4 of its atom's shortest bond.", "A label such as O1 counts that element's sites, in the structure's order.", "The values with spin–orbit coupling rest on a further run, with no atom moved and the spins started along c. All the others leave it out.", "Without a U, r²SCAN can turn an insulating oxide or halide with moments into a metal.", "r²SCAN can give a metal moments that are too large, or that the real one lacks, and can choose the wrong order."], "caution": "Some of these results are doubtful; see the notes after them.", "values": {"magnetic_order": "ferromagnetic", "kind_of_order_is_decided_in_this_method": false, "net_moment_μB_per_formula_unit": 1.0, "magnetisation_T": 0.04, "site_moments_μB": {"U": 0.05, "O1": 0.13, "O2": 0.14}, "spin_polarisation_at_fermi_level_percent": -99, "whole_band_gap_of_the_insulating_spin_eV": 2.64, "with_spin_orbit": {"net_spin_moment_μB_per_formula_unit": 0.61}, "without_it_on_the_same_k_points": {"net_spin_moment_μB_per_formula_unit": 1.0}, "list_of_orders": [{"order": "parallel spins", "energy_meV_per_magnetic_atom": 0}, {"order": "no moments", "energy_meV_per_magnetic_atom": 14.7}]}, "structure": {"cell": {"a": 7.117, "b": 12.263, "c": 6.999, "beta": 109.46}, "sites": [["Cs", "2a", 0, 0, 0], ["Cs", "4g", 0, 0.3337, 0], ["Cs", "4h", 0, 0.1663, 0.5], ["U", "2d", 0, 0.5, 0.5], ["O", "4i", 0.3311, 0, 0.6926], ["O", "8j", 0.1793, 0.384, 0.6869]], "relaxed_in": "r²SCAN", "starting_structure": "a calculated one from the Alexandria database"}, "ground_state": {"method": "r²SCAN", "program": "dft", "energy_above_hull_meV_per_atom": 52}, "notes_on_the_results": {"notes": ["By their coarse meshes of k-points, the list's energies can be several meV off.", "The polarisation is averaged over about 0.1 eV, and is negative since it favours the minority spin.", "The magnetic order is undecided, since a rougher run with opposed spins, which are slight within the atomic spheres, ended near or below parallel spins and wasn't followed up. The values are for the lowest of the other states.", "No state is clearly lower than this one, of those found from seven collinear starts. The list's distances and energies, per O, are from rougher runs with fewer k-points, on the structure relaxed from parallel spins. With the two compared states relaxed and with the full k-points, the best other state lies 12.9 meV per O higher. One rougher run, whose opposed spins are slight within the atomic spheres, ended 0.1 meV per O below parallel spins, and isn't counted among the other states. So parallel spins may lead by less or not at all.", "The ground state's Fermi level lies about 0.3 eV below a gap of about 2.2 eV, with 1 hole between them for every 12 atoms. It is a half-metal, with its gap in the majority spin.", "Spin–orbit coupling takes the ground state's density of states at the Fermi level from 0.19 to 0.32 per eV per atom."]}}